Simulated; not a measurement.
{"series": "Films of Al3Hf (D022) with diffuse faces", "what_changes": "the face and the current's direction", "about": "These values are gathered from the members' own records, and the series may have further members that aren't given here. A pair of members is compared in the methods that have both. The methods disagree on it if two put it in opposite orders, each by more than any stated margin, and it's otherwise too close to tell if one is within that margin. Signs are counted likewise. A percentage is null where the mean size is within the margin. Agreement between methods doesn't show that they're right.", "quantities": [{"quantity": "the resistivity at 10 nm and 295 K, in µΩ cm", "methods_and_checks": ["Plane-wave PAW DFT, on perfect crystals, each at its functional's own 0 K lattice. Each film or square line is a flawless single crystal at 295 K, with the bulk's bands, and with walls that are assumed to scatter every electron diffusely. Grain boundaries, liners, surface states and confinement are left out, so the narrowest widths only show that model's limit. It's solved in the relaxation-time approximation, in which each state takes the transport time of the nearest patch of the Fermi surface in the bulk's full Boltzmann solution for scattering by phonons. A mean is over 192 evenly spread orientations, as for long grains in series. This model passed its lab check on elemental metals' films. With diffuse faces the main method differed from 16 measured rises in resistivity of thin single-crystal films, of 6 elemental metals and nearly all from one laboratory, by 39% on average (12 too low), where our limit for passing is 50%, and gave about half of the one magnet's. It differed from 12 less certain values by a factor of 1.5 on average. An earlier study of this model missed a stricter limit on more films. Lines are unchecked. No compound has a firm check. The indices count a conventional cell whose a, b and c are 3.92, 3.92 and 8.86 Å."], "members": [{"member": "(001), with the current along [100]", "r²SCAN": 15.2, "PBEsol": 15.7, "RPBE": 16.6, "r²SCAN with spin–orbit coupling": 15.5}, {"member": "(001), with the current at right angles to [100]", "r²SCAN": 15.2, "PBEsol": 15.7, "RPBE": 16.6, "r²SCAN with spin–orbit coupling": 15.5}, {"member": "(100), with the current along [010]", "r²SCAN": 20.2, "PBEsol": 20.7, "RPBE": 21.7, "r²SCAN with spin–orbit coupling": 20.4}, {"member": "(100), with the current at right angles to [010]", "r²SCAN": 17.5, "PBEsol": 17.8, "RPBE": 19.0, "r²SCAN with spin–orbit coupling": 18.1}, {"member": "(110), with the current along [1-11]", "r²SCAN": 15.1, "PBEsol": 15.4, "RPBE": 16.5, "r²SCAN with spin–orbit coupling": 15.5}, {"member": "(110), with the current at right angles to [1-11]", "r²SCAN": 13.4, "PBEsol": 13.7, "RPBE": 14.7, "r²SCAN with spin–orbit coupling": 13.6}, {"member": "(101), with the current along [010]", "r²SCAN": 19.4, "PBEsol": 19.9, "RPBE": 20.9, "r²SCAN with spin–orbit coupling": 19.6}, {"member": "(101), with the current at right angles to [010]", "r²SCAN": 17.6, "PBEsol": 18.0, "RPBE": 19.1, "r²SCAN with spin–orbit coupling": 17.8}, {"member": "(111), with the current along [1-10]", "r²SCAN": 12.6, "PBEsol": 13.0, "RPBE": 13.9, "r²SCAN with spin–orbit coupling": 12.8}, {"member": "(111), with the current at right angles to [1-10]", "r²SCAN": 17.5, "PBEsol": 17.8, "RPBE": 18.9, "r²SCAN with spin–orbit coupling": 17.7}], "agreement": {"margin": 0.2, "all methods": {"on_each_member's_sign": {"agree": 10, "disagree": 0}, "on_each_pair's_order": {"agree": 39, "disagree": 0, "too_close_to_tell": 6}}, "PBEsol against r²SCAN": {"on_each_member's_sign": {"agree": 10, "disagree": 0}, "on_each_pair's_order": {"agree": 39, "disagree": 0, "too_close_to_tell": 6}, "mean_difference": 0.4, "mean_absolute_difference_as_percent_of_the_mean_size": 2.4, "mean_absolute_difference_in_changes_between_members_as_percent_of_their_mean_size": 3.6}, "RPBE against r²SCAN": {"on_each_member's_sign": {"agree": 10, "disagree": 0}, "on_each_pair's_order": {"agree": 39, "disagree": 0, "too_close_to_tell": 6}, "mean_difference": 1.42, "mean_absolute_difference_as_percent_of_the_mean_size": 8.7, "mean_absolute_difference_in_changes_between_members_as_percent_of_their_mean_size": 3.0}, "r²SCAN with spin–orbit coupling against r²SCAN": {"on_each_member's_sign": {"agree": 10, "disagree": 0}, "on_each_pair's_order": {"agree": 39, "disagree": 0, "too_close_to_tell": 6}, "mean_difference": 0.28, "mean_absolute_difference_as_percent_of_the_mean_size": 1.7, "mean_absolute_difference_in_changes_between_members_as_percent_of_their_mean_size": 4.4}}}]}